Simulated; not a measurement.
{"formula": "Rb2PtO2", "space_group": "I4/mmm", "property": "band gap", "method": {"name": "HSE06, without phonons or spin–orbit coupling", "program": "dft", "known_error": "In our one test on a magnet of a 4d or 5d metal HSE06's gap was about 2 eV wider than the measured one, and in 44 magnetic insulators of 3d metals it missed by 0.7 eV on average."}, "notes": ["Whether the gap is direct is judged in the zone of the magnetic cell, which is twice as large as the crystal's primitive cell and folds its bands.", "Excitations within a partly filled d shell can absorb light far below this gap.", "Spin–orbit coupling, which is left out, may change this gap.", "The remaining notes are on the crystal's structure and ground state.", "The magnetic orders were compared without spin–orbit coupling, which is strong on Pt, and can change which is lowest.", "r²SCAN can choose the wrong magnetic order, or give one to a crystal that really has none."], "caution": "The crystal's structure or ground state is in some doubt; see the notes after the results.", "values": {"band_gap_eV": 2.87, "gap_type": "direct", "least_direct_gap_eV": 2.87, "band_gap_with_spin_orbit_eV": null, "sizes_of_the_largest_moments_within_atomic_spheres_μB": {"Pt": 0.75, "O": 0.44}}, "structure": {"cell": {"a": 4.237, "c": 13.377}, "sites": [["Rb", "4e", 0, 0, 0.3517], ["Pt", "2a", 0, 0, 0], ["O", "4e", 0, 0, 0.1379]], "relaxed_in": "r²SCAN", "starting_structure": "a guess, made by putting other elements into another crystal's structure, and relaxing or resizing it with learned potentials"}, "ground_state": {"method": "r²SCAN", "program": "dft", "energy_above_hull_meV_per_atom": 0, "band_gap_eV": 1.52, "band_gap_with_spin_orbit_eV": 1.14, "magnetic_order": "antiferromagnetic"}, "notes_on_the_results": {"notes": ["HSE06 with spin–orbit coupling isn't set up here for magnets. The change that the coupling makes in r²SCAN would leave a gap of 2.49 eV, but what it does to this partly filled shell there needn't hold in HSE06.", "The remaining notes are on the crystal's structure and ground state.", "Learned potentials relaxed some other structures of this formula and put them higher, and DFT didn't calculate them, so one may still be lower."]}, "run_times": {"this_property": ["HSE06 single point with band energies (10 atoms, 36 k-points, bands at 4 k-points, spin-polarised): 24 s on 16 vCPUs (Intel Xeon)."]}}